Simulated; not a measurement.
{"material": "amorphous SiO₂/largely crystalline HfO₂ with an oxide layer of Y", "family": "dipole layers between amorphous silica and largely crystalline hafnia", "design": {"dopant": "Y", "codopant": null, "share": 50}, "added_cations_1e14_per_cm2": {"Y": 7.26}, "method": "Learned potentials made this structure. NEP89 quenched the two films, and PET-MAD relaxed them, and then, with every mass set to 25 u, melted the middle of the stack at 5000 K, held it at 3200 K for 4.5 ps, cooled it to 1400 K in 9 ps and then to 100 K, and relaxed it. r²SCAN at 500 eV (PAW, Γ point, dipole correction) then relaxed it for up to 12 steps, towards 0.12 eV/Å. Atoms tagged 0 stayed where the potentials put them, and those tagged 2 moved as one body. The undoped stacks' and crystalline oxides' values were calculated beforehand in the DFT code, with the same PAW files. A threshold shift is the vacuum step of a blank, which is the same stack with a layer of HfO₂, less this stack's.", "check_against_measurements": "This method missed its check: for six elements, differences between mean shifts were 0.32 V off, where 0.25 was allowed and predicting no change gives 0.44. That supports a large change's direction, and not its size. The other quantities are unchecked. Measured with Y alone, in other stacks: −0.14 V for 0.1 nm of its oxide, and −0.22 V for 0.7 nm (Zheng et al., IEEE Transactions on Electron Devices, 2022).", "limits": "There is no silicon channel, gate metal or fixed charge, and the layer was put at the interface by hand. The potentials have no explicit long-range electrostatics. PET-MAD's energies favour large dipoles more than r²SCAN's do, so it probably exaggerates differences between layers. The slab's free faces can set its gap. The melt's height is fixed by an assumed volume for each oxide, which the added thickness mostly repeats.", "note": "This is one small glass. Its step scatters from glass to glass by 0.6 to 1.2 V, depending on the layer, so only the mean of many is a prediction. A state's shares are as the DFT code divides it among the atoms, and another division would give other shares.", "zero_of_the_shifts": "The blank only adds HfO₂ to HfO₂, which should shift nothing, yet its vacuum step lies 0.26 ± 0.05 V from that of the stack with no layer, for an unknown cause. So the zero of these shifts is unsure by about that much, and those from the blank were mostly more negative than the measured ones.", "threshold_shift_of_all_cells_V": {"mean": -0.468, "standard_error": 0.07, "cells": 128, "mean_from_the_stack_with_no_layer": -0.203}, "r2SCAN": {"vacuum_step_hafnia_less_silica_eV": -0.958, "slab_gap_eV": 4.01, "highest_filled_state_shares": {"O": 0.95, "Si": 0.0, "Hf": 0.05, "Y": 0.01}, "lowest_empty_state_shares": {"O": 0.43, "Si": 0.01, "Hf": 0.54, "Y": 0.03}, "threshold_shift_V": -0.833, "largest_force_left_eV_per_angstrom": 0.092, "dopants": {"Y": {"effective_coordination_number": 5.1, "oxygen_bond_angstrom": 2.242, "share_of_its_oxygens_on_Si": 0.6, "share_of_its_oxygens_on_Hf": 0.5}}, "Si_O_Si_bridges": 39, "oxygens_on_one_Si": 18, "O_O_bonds": 0}, "structure_from_the_learned_potentials": {"cell_angstrom": [10.5, 10.5, 29.0], "elements": "O O Si O Si O Si O O O O Si O Si O O Si O O O O O O Si O O O O Si O O O Si Si Si O O Si O O Si O Si O O Si Si O O Si O Si Si O Si Si O O O O O O O O O O O Si O O Si Si Hf O O Hf O Hf Hf O O O O O O Hf O Hf O O O O O Hf Hf O Hf Hf O O Hf Hf O O Hf Hf Hf O O Hf O Hf O O O O O O Hf Hf O O O Hf O Hf O O O O O O O O O O O O Hf O O O Hf Hf O O O O Y Y Y Y O Y O O O O Y O Y Y O O", "tags": "11100011000100101010111111001111011110100100110001010000101110011011010122222211221222221121222212211121121121211122221212121121112111112112112111111111111111111111", "positions_angstrom": [[5.819, 4.64, 10.5], [4.978, 2.828, 8.866], [0.408, 6.187, 10.693], [10.055, 2.446, 8.869], [4.059, 4.326, 5.919], [10.076, 6.903, 7.711], [0.612, 5.487, 13.547], [9.126, 1.205, 12.582], [9.13, 8.247, 5.832], [6.52, 6.773, 7.674], [8.006, 0.011, 5.764], [4.712, 9.04, 10.708], [5.602, 4.932, 5.853], [1.937, 6.441, 5.611], [1.13, 7.239, 9.685], [5.473, 0.71, 6.502], [6.551, 6.559, 16.691], [7.048, 4.171, 7.906], [4.771, 4.909, 13.064], [9.766, 10.467, 7.617], [9.204, 0.415, 10.108], [5.303, 8.188, 9.481], [3.052, 9.177, 10.699], [2.34, 9.846, 11.981], [7.464, 2.766, 10.09], [9.399, 6.515, 11.14], [3.003, 5.303, 5.073], [2.064, 6.485, 7.236], [9.707, 0.031, 11.595], [0.944, 1.124, 20.286], [2.249, 3.207, 9.268], [10.368, 6.4, 14.676], [3.913, 1.186, 6.346], [8.36, 7.698, 11.514], [6.363, 3.603, 9.304], [5.196, 0.142, 10.689], [1.913, 4.595, 13.955], [9.46, 9.825, 6.127], [1.371, 9.425, 15.673], [7.665, 1.368, 7.959], [1.809, 9.397, 5.869], [7.78, 7.918, 9.989], [6.841, 5.403, 6.851], [6.835, 9.361, 7.878], [7.554, 7.228, 12.832], [0.734, 3.19, 9.756], [6.793, 7.977, 8.733], [0.389, 10.054, 5.343], [3.007, 0.001, 5.636], [4.932, 0.994, 12.044], [3.948, 2.685, 5.627], [3.49, 2.966, 8.278], [1.074, 7.456, 8.072], [0.328, 6.162, 5.306], [9.141, 1.09, 8.633], [9.542, 6.713, 6.184], [0.379, 5.613, 17.49], [3.537, 4.511, 7.4], [3.27, 0.698, 12.4], [4.815, 2.616, 11.914], [0.19, 4.725, 9.955], [3.166, 1.264, 7.791], [1.465, 8.93, 7.432], [0.692, 2.629, 11.272], [8.026, 5.921, 16.517], [2.218, 7.992, 5.107], [9.072, 9.095, 11.961], [5.66, 4.065, 12.046], [8.254, 5.712, 6.071], [0.84, 10.402, 11.712], [6.946, 0.243, 7.008], [2.583, 8.692, 14.843], [9.887, 8.782, 23.489], [2.884, 2.285, 21.921], [8.133, 4.689, 23.916], [8.136, 0.874, 22.401], [9.882, 2.287, 21.918], [4.635, 0.874, 22.404], [1.866, 4.232, 17.619], [6.193, 0.052, 17.993], [2.884, 7.532, 21.904], [1.136, 9.926, 23.921], [10.055, 0.042, 18.355], [8.139, 9.931, 23.922], [9.886, 5.005, 22.102], [6.386, 8.783, 23.493], [6.384, 10.259, 22.112], [1.137, 6.12, 22.384], [5.992, 3.155, 18.896], [7.984, 6.292, 20.141], [4.632, 9.93, 23.927], [1.388, 8.932, 20.266], [9.891, 7.533, 21.902], [2.886, 3.538, 23.502], [6.385, 3.541, 23.497], [8.133, 2.245, 23.873], [10.015, 9.293, 19.95], [9.884, 3.539, 23.5], [9.887, 10.259, 22.106], [7.133, 10.141, 15.405], [8.238, 10.139, 17.075], [0.491, 7.567, 16.659], [4.637, 2.243, 23.878], [9.296, 3.958, 19.066], [6.484, 7.763, 19.797], [1.136, 0.874, 22.4], [9.783, 2.018, 19.335], [0.757, 2.465, 17.81], [1.135, 7.484, 23.86], [9.882, 5.886, 19.428], [1.136, 4.683, 23.918], [2.665, 7.527, 19.639], [2.373, 7.132, 15.243], [4.501, 8.498, 19.476], [6.386, 5.006, 22.096], [8.138, 7.49, 23.855], [6.381, 2.285, 21.917], [2.887, 5.003, 22.104], [2.787, 1.448, 19.58], [8.136, 6.123, 22.382], [1.159, 6.044, 20.279], [4.637, 4.687, 23.918], [2.193, 8.182, 17.8], [2.885, 8.781, 23.492], [8.299, 1.04, 20.361], [6.498, 1.323, 19.468], [1.131, 2.24, 23.874], [4.89, 6.09, 20.261], [9.436, 0.852, 15.869], [3.04, 3.348, 19.14], [6.387, 7.536, 21.903], [4.093, 9.146, 15.26], [9.883, 4.442, 13.16], [4.603, 0.915, 20.213], [3.213, 4.037, 16.295], [8.133, 1.75, 18.018], [4.639, 7.49, 23.855], [5.74, 5.297, 17.384], [4.61, 4.69, 18.955], [2.885, 10.258, 22.108], [3.031, 5.771, 18.374], [1.498, 1.701, 14.882], [4.636, 6.122, 22.383], [0.859, 0.807, 16.456], [5.912, 6.771, 15.205], [6.41, 7.829, 17.662], [2.767, 0.584, 17.802], [7.912, 9.067, 19.736], [7.637, 3.824, 17.441], [8.928, 3.211, 11.525], [3.82, 5.507, 14.882], [7.796, 1.473, 14.386], [7.697, 3.422, 15.348], [8.149, 5.414, 14.28], [1.173, 6.146, 12.118], [2.313, 8.885, 13.261], [10.081, 7.714, 18.687], [9.327, 8.602, 16.453], [1.996, 2.577, 13.09], [5.09, 8.488, 12.157], [6.047, 8.794, 13.988], [4.291, 9.484, 17.517], [7.161, 3.841, 12.7], [5.95, 0.607, 13.226]]}, "structure_after_r2SCAN": {"cell_angstrom": [10.5, 10.5, 29.0], "elements": "O O Si O Si O Si O O O O Si O Si O O Si O O O O O O Si O O O O Si O O O Si Si Si O O Si O O Si O Si O O Si Si O O Si O Si Si O Si Si O O O O O O O O O O O Si O O Si Si Hf O O Hf O Hf Hf O O O O O O Hf O Hf O O O O O Hf Hf O Hf Hf O O Hf Hf O O Hf Hf Hf O O Hf O Hf O O O O O O Hf Hf O O O Hf O Hf O O O O O O O O O O O O Hf O O O Hf Hf O O O O Y Y Y Y O Y O O O O Y O Y Y O O", "tags": "11100011000100101010111111001111011110100100110001010000101110011011010122222211221222221121222212211121121121211122221212121121112111112112112111111111111111111111", "positions_angstrom": [[5.713, 4.606, 10.402], [4.995, 2.769, 8.772], [0.441, 6.141, 10.639], [10.055, 2.446, 8.869], [4.059, 4.326, 5.919], [10.076, 6.903, 7.711], [0.581, 5.317, 13.435], [9.154, 1.091, 12.568], [9.13, 8.247, 5.832], [6.52, 6.773, 7.674], [8.006, 0.011, 5.764], [4.662, 8.957, 10.582], [5.602, 4.932, 5.853], [1.937, 6.441, 5.611], [1.146, 7.254, 9.681], [5.473, 0.71, 6.502], [6.438, 6.17, 16.432], [7.048, 4.171, 7.906], [4.553, 4.673, 12.92], [9.766, 10.467, 7.617], [9.182, 0.412, 10.104], [5.277, 8.095, 9.391], [3.018, 9.164, 10.505], [2.353, 9.77, 11.839], [7.421, 2.737, 10.053], [9.424, 6.462, 11.049], [3.003, 5.303, 5.073], [2.064, 6.485, 7.236], [9.753, -0.034, 11.552], [0.862, 0.631, 19.983], [2.274, 3.16, 9.275], [10.308, 6.234, 14.543], [3.913, 1.186, 6.346], [8.415, 7.648, 11.452], [6.332, 3.577, 9.257], [5.23, 0.02, 10.56], [1.774, 4.341, 13.928], [9.46, 9.825, 6.127], [1.267, 9.041, 15.445], [7.665, 1.368, 7.959], [1.809, 9.397, 5.869], [7.785, 7.943, 9.974], [6.841, 5.403, 6.851], [6.835, 9.361, 7.878], [7.561, 7.177, 12.727], [0.748, 3.19, 9.737], [6.793, 7.977, 8.733], [0.389, 10.054, 5.343], [3.007, 0.001, 5.636], [4.985, 0.851, 11.928], [3.948, 2.685, 5.627], [3.491, 2.953, 8.26], [1.074, 7.456, 8.072], [0.328, 6.162, 5.306], [9.141, 1.09, 8.633], [9.542, 6.713, 6.184], [0.269, 5.188, 17.172], [3.537, 4.511, 7.4], [3.333, 0.561, 12.315], [4.925, 2.456, 11.764], [0.267, 4.738, 9.822], [3.166, 1.264, 7.791], [1.465, 8.93, 7.432], [0.674, 2.636, 11.246], [7.942, 5.594, 16.425], [2.218, 7.992, 5.107], [9.196, 9.004, 11.905], [5.585, 3.977, 11.924], [8.254, 5.712, 6.071], [0.889, 10.435, 11.602], [6.946, 0.243, 7.008], [2.512, 8.384, 14.595], [9.807, 8.269, 23.155], [2.804, 1.772, 21.586], [8.052, 4.176, 23.581], [8.056, 0.361, 22.066], [9.802, 1.774, 21.583], [4.554, 0.361, 22.069], [1.745, 3.792, 17.282], [6.098, -0.368, 17.843], [2.804, 7.019, 21.569], [1.055, 9.413, 23.587], [10.006, -0.364, 18.089], [8.058, 9.418, 23.587], [9.806, 4.492, 21.767], [6.306, 8.27, 23.159], [6.304, 9.746, 21.777], [1.057, 5.607, 22.049], [5.889, 2.791, 18.575], [7.898, 5.866, 19.802], [4.552, 9.417, 23.592], [1.328, 8.455, 19.988], [9.81, 7.02, 21.567], [2.806, 3.025, 23.167], [6.305, 3.028, 23.162], [8.053, 1.732, 23.538], [9.989, 8.874, 19.659], [9.804, 3.026, 23.165], [9.807, 9.746, 21.771], [7.013, 9.806, 15.306], [8.134, 9.705, 16.954], [0.391, 7.217, 16.395], [4.557, 1.73, 23.543], [9.223, 3.527, 18.823], [6.409, 7.363, 19.499], [1.056, 0.36, 22.065], [9.694, 1.595, 19.09], [0.652, 2.057, 17.589], [1.055, 6.971, 23.525], [9.814, 5.466, 19.095], [1.056, 4.17, 23.583], [2.612, 7.06, 19.327], [2.346, 6.81, 14.921], [4.417, 8.08, 19.284], [6.305, 4.493, 21.761], [8.058, 6.977, 23.52], [6.301, 1.772, 21.582], [2.807, 4.49, 21.769], [2.69, 1.082, 19.312], [8.056, 5.61, 22.047], [1.093, 5.551, 19.947], [4.557, 4.174, 23.583], [2.2, 7.809, 17.527], [2.805, 8.268, 23.157], [8.21, 0.52, 20.046], [6.4, 0.981, 19.22], [1.051, 1.727, 23.54], [4.777, 5.604, 19.899], [9.362, 0.421, 15.699], [2.913, 2.976, 18.85], [6.307, 7.023, 21.568], [4.002, 8.849, 15.058], [9.806, 4.372, 12.993], [4.502, 0.51, 19.904], [3.168, 3.516, 16.045], [8.033, 1.368, 17.772], [4.559, 6.976, 23.52], [5.554, 4.858, 16.898], [4.477, 4.271, 18.537], [2.805, 9.744, 21.773], [2.92, 5.374, 17.944], [1.381, 1.369, 14.707], [4.556, 5.609, 22.048], [0.773, 0.398, 16.25], [5.952, 6.444, 14.908], [6.135, 7.391, 17.41], [2.667, 0.203, 17.552], [7.894, 8.593, 19.207], [7.582, 3.458, 17.195], [8.875, 3.053, 11.505], [3.794, 5.178, 14.821], [7.787, 1.131, 14.337], [7.727, 3.145, 15.115], [8.096, 5.266, 14.13], [1.198, 6.011, 12.061], [2.232, 8.73, 13.042], [10.085, 7.295, 18.397], [9.201, 8.205, 16.233], [1.988, 2.37, 13.032], [4.958, 8.373, 12.029], [5.974, 8.547, 13.841], [4.189, 9.101, 17.313], [7.094, 3.918, 12.557], [5.986, 0.401, 13.096]]}, "run_times": ["melt and quench of 2 cells with the learned potential PET-MAD, 64 runs (164 atoms): 2,638 to 8,267 s each on 4 vCPUs (AMD EPYC, Intel Xeon).", "r²SCAN relaxation, 128 runs (164 atoms): 107 to 719 s each on 16 vCPUs (AMD EPYC, Intel Xeon).", "HSE06 single point, 4 runs (164 atoms): 399 to 619 s each on 16 vCPUs (AMD EPYC, Intel Xeon)."]}